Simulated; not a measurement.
{"formula": "Pr2(C2O4)(HPO3)2·4H2O", "space_group": "P-1", "property": "band gap under pressure", "method": {"name": "r²SCAN, from cells of slightly less and more volume with the shape and atoms relaxed, at 0 K", "program": "our DFT code", "known_error": "In our tests of r²SCAN on nine mostly stiff crystals without moments, the gap's dE/d ln V was on average 1.0 eV from the measured one and its dE/dP 7 meV per GPa, though a soft crystal's error per GPa can be many times that; none of those tests used our PAW files with 4f in the core."}, "notes": ["With 4f held in the core, the band edges are those of the other electrons, and the real crystal may have a 4f level between them.", "The remaining notes are on the crystal's structure and ground state.", "Pr is calculated as trivalent, with its 4f electrons held in the core, so their moment and levels are left out. Its PAW file is pslibrary's, regenerated with an added f projector that was set by agreement with VASP.", "Pr's filled 4f level can really lie above the anions' bands, and narrow the gap greatly.", "The gap in r²SCAN is usually too narrow, unless a real 4f level lies inside it."], "caution": "Some of these results are doubtful; see the notes after them.", "structure": {"cell": {"a": 6.701, "b": 7.092, "c": 7.646, "alpha": 109.89, "beta": 94.69, "gamma": 90.03}, "sites": [["Pr", "2i", 0.1325, 0.2251, 0.4363], ["H", "2i", 0.1765, 0.5188, 0.8357], ["H", "2i", 0.2885, 0.3344, 0.8706], ["H", "2i", 0.3849, 0.7144, 0.3036], ["H", "2i", 0.4413, 0.8382, 0.0603], ["H", "2i", 0.4709, 0.2383, 0.1308], ["C", "2i", 0.068, 0.9122, 0.0011], ["P", "2i", 0.3271, 0.7475, 0.483], ["O", "2i", 0.0605, 0.7621, 0.8541], ["O", "2i", 0.176, 0.9332, 0.1482], ["O", "2i", 0.1814, 0.5753, 0.4705], ["O", "2i", 0.2017, 0.9378, 0.5386], ["O", "2i", 0.2067, 0.3775, 0.7791], ["O", "2i", 0.4417, 0.2234, 1.0001], ["O", "2i", 0.4837, 0.2369, 0.3894]], "relaxed_in": "r²SCAN", "starting_structure": "a measured one from the Crystallography Open Database"}, "values": {"gap_slope_with_pressure_meV_per_GPa": 8.2, "gap_slope_with_log_volume_eV": -0.25, "least_direct_gap_slope_with_log_volume_eV": 0.26, "hydrostatic_bulk_modulus_GPa": 30.5}, "ground_state": {"method": "r²SCAN", "program": "our DFT code", "energy_above_hull_meV_per_atom": 118, "band_gap_eV": 4.28, "magnetic_order_without_4f_moments": "none"}, "notes_on_the_results": {"notes": ["With 2% less and more volume (steps of 0.02 in ln V), and the shape and atoms relaxed, the pressure changes by +0.63 and −0.59 GPa, which is a bulk modulus of 30.5 GPa. Each 1% of volume changes a by 0.19%, b by 0.19% and c by 0.78%, and the angles too.", "The r²SCAN gap changes by +1 meV when squeezed and by −9 meV when stretched, so dE/d ln V is −0.25 eV and dE/dP is 8.2 meV per GPa. The two sides differ, so that slope is rough.", "The least direct gap changes by −6 meV when squeezed and by +4 meV when stretched, so its dE/d ln V is 0.26 eV and its dE/dP is −8.6 meV per GPa.", "A slope of under 1 eV in the volume is within the method's error, so even its sign is unsure."]}, "run_times": {"this_property": ["Our DFT code, r²SCAN relaxation in a fixed cell, 9 runs (30 atoms, 120 k-points): from 19 s (1 step) to 76 s (8 steps) on 16 vCPUs, summing to 6.2 min.", "Our DFT code, r²SCAN single point with band energies, 3 runs (30 atoms, 36 k-points): from 11 s to 14 s (both of those: bands at 78 k-points) on 16 vCPUs (AMD EPYC), summing to 38 s.", "Together these used 1.8 vCPU-hours."]}}